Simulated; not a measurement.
{"formula": "Ca3Ag2In", "space_group": "Cmmm", "property": "plasma frequency and Fermi velocity", "method": {"name": "r²SCAN", "program": "The DFT code and BoltzTraP2 26.3.1", "known_error": "In our tests on 28 metals, its plasma frequencies missed the measured ones by 13% in the median and were mostly too high, most of all in the magnets Fe and FeSn, at 1.7 and 2.6 times the measured."}, "notes": ["BoltzTraP2 interpolated the bands from 4218 irreducible k-points. The sums over the Fermi surface are at 300 K, without spin–orbit coupling. The plasma frequency is Drude's, unscreened. All electrons are taken to have one mean free path λ, which isn't calculated. Correlations that make electrons heavier are left out."], "structure": {"cell": {"a": 5.342, "b": 15.901, "c": 3.688}, "sites": [["Ca", "2a", 0, 0, 0], ["Ca", "4i", 0, 0.3286, 0], ["Ag", "4j", 0, 0.1605, 0.5], ["In", "2c", 0.5, 0, 0.5]], "relaxed_in": "r²SCAN", "starting_structure": "a calculated one from the Alexandria database"}, "values": {"plasma_frequency_eV": 4.29, "rms_fermi_velocity_1e5_m_per_s": 6.2, "resistivity_times_mean_free_path_1e-16_ohm_m2": 18.2, "lowest_plasma_frequency_eV": 3.58, "highest_plasma_frequency_eV": 5.3, "resistivity_times_mean_free_path_along_best_axis_1e-16_ohm_m2": 12.8, "resistivity_times_mean_free_path_along_worst_axis_1e-16_ohm_m2": 23.7}, "ground_state": {"method": "r²SCAN", "program": "dft", "energy_above_hull_meV_per_atom": 20, "magnetic_order": "none"}, "notes_on_the_results": {"notes": ["The plasma frequency is 5.30 eV along c, 3.78 along b and 3.58 along a, with a root mean square of 4.29. On their own k-mesh, these sums have 0.48 states per eV and atom at the Fermi level.", "The resistivity times λ is 12.8 × 10⁻¹⁶ Ω m² along c, 22.6 along b and 23.7 along a, with a harmonic mean of 18.2."]}, "run_times": {"this_property": ["r²SCAN single point with band energies (6 atoms, 288 k-points, bands at 85 k-points): 19 s on 4 vCPUs (AMD EPYC).", "r²SCAN single point with band energies, 10 runs (6 atoms, 288 k-points): from 10 s (bands at 224 k-points) to 25 s (bands at 320 k-points) on 16 vCPUs (AMD EPYC), summing to 2.8 min.", "BoltzTraP2, band interpolation and Boltzmann transport, 4 runs (6 atoms, 5 bands): from 9 s (224 irreducible k-points) to 25 s (1,519 irreducible k-points) on 4 vCPUs (Intel Xeon), summing to 56 s.", "BoltzTraP2, band interpolation and Boltzmann transport (6 atoms, 5 bands, 4,218 irreducible k-points): 2.2 min on 32 vCPUs (AMD EPYC).", "Together these used 2.0 vCPU-hours."]}}